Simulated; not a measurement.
{"material": "amorphous Zr₀.₈Ti₀.₂O₂ on GaN", "family": "amorphous insulators on GaN and silicon carbide", "design": {"channel": "GaN", "host": "Zr", "guest": "Ti", "share": 0.2, "nitrogen": 0}, "what": "one cell of amorphous Zr₀.₈Ti₀.₂O₂", "formula": "Ti7Zr28O70", "method": "Quenched from the melt with the learned potential PET-MAD, which also gave the vibrations, and relaxed with its cell in r²SCAN (our DFT code). The gap with vibrations is from one snapshot, so its difference from the gap at rest is noisy. A gap is at Γ. It passes over one filled level for every 20 anions, and up to as many empty ones that are spread over fewer than ten atoms. The optical permittivity is from r²SCAN in VASP.", "check_against_measurements": {"summary": "Barriers for holes were compared with 18 photoemission values from three groups, mostly of simple oxides on GaN. A change of insulator within one group's values was 0.63 eV off, against 1.03 eV for predicting no change, but among the metal oxides alone it was hardly better than predicting no change. Barriers for electrons failed the same check (1.6 eV off, no better than no change), and oxynitrides, the interface's own dipole and the other properties are unchecked.", "properties": {"barrier for holes": {"bar": "missed, with an error in a change of 0.63 eV, where 0.5 was allowed and predicting no change gives 1.03", "least_change_taken_as_resolved": "0.65 eV"}}, "failed": {"barrier for electrons": "an error in a change of 1.63 eV, against a bar of 0.50 and 1.60 for predicting no change"}}, "known_limit": "Against 12 measured cases on GaN and SiC, ten of this method's conduction edges were within about 0.8 eV, as often high as low. MgO's was about 3 eV too low, and that of an oxide of Al and Ti 1.5 eV too high. So a change in the barrier for electrons between insulators was no better than predicting none.", "caveats": ["By our own rule, a cell is partly crystallised if its cations' strongest Bragg peak is over half a perfect crystal's. Glassy ones have 0.15 to 0.4 of it, and some lie between.", "The hybrid's gaps of these glasses can miss those of real films by about 2 eV either way. Silica's is 9.9 eV against a measured 8.9 (Afanas'ev and Stesmans, 2000), and MgO's barriers on GaN are 2.3 eV for holes and 0.1 for electrons, against a measured 1.2 and 2.8 (Supardan and colleagues, 2019)."], "quench_ps": 13.8, "partly_crystallised": false, "density_g_cm3": 4.877, "optical_permittivity_zz": 4.579, "gap_ev": {"r2scan": 3.973, "hse06": 5.21, "dielectric_dependent_pbe0": 5.668, "dielectric_dependent_pbe0_with_vibrations": 5.47}, "cations": {"Ti": {"anions_around": 5.429, "median_bond_angstrom": 1.926}, "Zr": {"anions_around": 6.536, "median_bond_angstrom": 2.13}}, "largest_force_left_ev_angstrom": 0.045, "structure_from_learned_potential": {"lattice_angstrom": [[11.134, 0.0, 0.0], [0.0, 11.134, 0.0], [0.0, 0.0, 11.134]], "sites_fractional": [["O", 0.0009, 0.7247, 0.726], ["Zr", 0.0929, 0.7212, 0.8939], ["Zr", 0.1821, 0.1461, 0.7491], ["O", 0.7115, 0.2964, 0.9906], ["Ti", 0.6375, 0.9556, 0.7004], ["O", 0.6322, 0.1061, 0.1189], ["O", 0.3337, 0.6545, 0.6585], ["Ti", 0.7908, 0.0372, 0.5038], ["O", 0.4575, 0.6448, 0.8946], ["O", 0.077, 0.1391, 0.6006], ["Zr", 0.7547, 0.1668, 0.8568], ["O", 0.1085, 0.3263, 0.717], ["O", 0.7195, 0.8879, 0.0908], ["Zr", 0.5901, 0.7512, 0.5067], ["O", 0.5824, 0.8472, 0.3541], ["O", 0.0007, 0.6262, 0.0181], ["O", 0.5678, 0.2329, 0.7941], ["O", 0.6748, 0.2773, 0.314], ["O", 0.1573, 0.5504, 0.8274], ["Zr", 0.4063, 0.5222, 0.1114], ["O", 0.4105, 0.4485, 0.7514], ["O", 0.6269, 0.0283, 0.8657], ["Zr", 0.8642, 0.7616, 0.0833], ["O", 0.6612, 0.4817, 0.8272], ["O", 0.9458, 0.8365, 0.9253], ["O", 0.3375, 0.2028, 0.6908], ["O", 0.8001, 0.0391, 0.7211], ["Zr", 0.0453, 0.3139, 0.5478], ["O", 0.7425, 0.8274, 0.7885], ["O", 0.6338, 0.6021, 0.3986], ["O", 0.4506, 0.9231, 0.0998], ["Zr", 0.1203, 0.562, 0.154], ["Zr", 0.3236, 0.3523, 0.3593], ["Zr", 0.7572, 0.4357, 0.6643], ["O", 0.6067, 0.3641, 0.5899], ["O", 0.2505, 0.2479, 0.2266], ["O", 0.935, 0.4749, 0.621], ["O", 0.733, 0.6959, 0.205], ["Zr", 0.8093, 0.5821, 0.3235], ["O", 0.4882, 0.3998, 0.2446], ["Zr", 0.0441, 0.0017, 0.9983], ["O", 0.4037, 0.5093, 0.4407], ["O", 0.4048, 0.7845, 0.5007], ["O", 0.8, 0.4568, 0.186], ["O", 0.4211, 0.9034, 0.8718], ["O", 0.9642, 0.6647, 0.2315], ["Zr", 0.6049, 0.2857, 0.1439], ["Ti", 0.8438, 0.2914, 0.3509], ["O", 0.9223, 0.6635, 0.4566], ["O", 0.2041, 0.3146, 0.4763], ["Zr", 0.4987, 0.1976, 0.6178], ["Zr", 0.5086, 0.3759, 0.881], ["O", 0.2727, 0.4792, 0.2249], ["O", 0.709, 0.884, 0.5554], ["Zr", 0.5856, 0.8133, 0.1887], ["Zr", 0.2874, 0.6428, 0.4778], ["O", 0.1441, 0.5369, 0.5418], ["Zr", 0.4838, 0.0518, 0.9754], ["O", 0.4586, 0.2342, 0.0383], ["O", 0.9396, 0.9414, 0.5617], ["Zr", 0.6391, 0.6762, 0.8066], ["Zr", 0.0662, 0.4018, 0.8811], ["O", 0.3395, 0.4131, 0.9737], ["O", 0.2337, 0.968, 0.6385], ["O", 0.2452, 0.6341, 0.0453], ["Zr", 0.8021, 0.0436, 0.1611], ["Zr", 0.9088, 0.8961, 0.7469], ["O", 0.7793, 0.4348, 0.4395], ["O", 0.1233, 0.2275, 0.9094], ["Ti", 0.0162, 0.62, 0.5907], ["O", 0.098, 0.1162, 0.3747], ["O", 0.1874, 0.667, 0.3108], ["Zr", 0.5848, 0.4154, 0.4181], ["Ti", 0.0539, 0.7492, 0.3636], ["O", 0.7481, 0.658, 0.9643], ["Ti", 0.3271, 0.578, 0.8002], ["Zr", 0.3627, 0.8534, 0.6944], ["Zr", 0.3473, 0.7969, 0.0008], ["O", 0.4586, 0.2655, 0.4468], ["O", 0.6901, 0.6188, 0.6426], ["O", 0.0725, 0.8999, 0.339], ["O", 0.0536, 0.0031, 0.8129], ["Zr", 0.2553, 0.2447, 0.0406], ["O", 0.1699, 0.8596, 0.0137], ["O", 0.2608, 0.7589, 0.8302], ["Zr", 0.1042, 0.9793, 0.505], ["O", 0.1107, 0.1239, 0.114], ["O", 0.8108, 0.2828, 0.7354], ["O", 0.8715, 0.0905, 0.9824], ["O", 0.6538, 0.1032, 0.5672], ["Ti", 0.0778, 0.2107, 0.2565], ["O", 0.5716, 0.4593, 0.0442], ["O", 0.3066, 0.1021, 0.9362], ["O", 0.8747, 0.2071, 0.4851], ["O", 0.1282, 0.7658, 0.5179], ["O", 0.5434, 0.7939, 0.6921], ["O", 0.4563, 0.6951, 0.135], ["O", 0.9006, 0.1945, 0.2216], ["Zr", 0.7669, 0.4797, 0.0034], ["O", 0.7824, 0.0181, 0.3467], ["O", 0.0037, 0.3564, 0.3467], ["O", 0.109, 0.3993, 0.0663], ["O", 0.4805, 0.0067, 0.6626], ["O", 0.8971, 0.439, 0.8916], ["O", 0.9415, 0.9211, 0.138]]}, "structure_after_r2scan": {"lattice_angstrom": [[10.838, -0.125, -0.177], [-0.125, 11.216, -0.104], [-0.177, -0.104, 11.236]], "sites_fractional": [["O", 0.9912, 0.7271, 0.7244], ["Zr", 0.0801, 0.712, 0.8951], ["Zr", 0.1987, 0.1478, 0.7549], ["O", 0.7305, 0.2978, 0.995], ["Ti", 0.634, 0.9495, 0.7216], ["O", 0.6288, 0.1091, 0.1168], ["O", 0.3333, 0.6467, 0.6619], ["Ti", 0.7907, 0.0366, 0.5004], ["O", 0.4431, 0.6408, 0.8976], ["O", 0.1001, 0.146, 0.5987], ["Zr", 0.7733, 0.1684, 0.864], ["O", 0.1411, 0.3283, 0.7167], ["O", 0.7124, 0.8927, 0.0886], ["Zr", 0.5809, 0.7672, 0.497], ["O", 0.5636, 0.8607, 0.3532], ["O", 0.9829, 0.6323, 0.025], ["O", 0.6249, 0.2604, 0.7669], ["O", 0.6746, 0.278, 0.3116], ["O", 0.1353, 0.5449, 0.8226], ["Zr", 0.4036, 0.5178, 0.1], ["O", 0.4018, 0.4479, 0.7464], ["O", 0.6178, 0.0476, 0.8668], ["Zr", 0.861, 0.7688, 0.0867], ["O", 0.6393, 0.4803, 0.8369], ["O", 0.9442, 0.8395, 0.9238], ["O", 0.3821, 0.2087, 0.7502], ["O", 0.7911, 0.041, 0.7216], ["Zr", 0.0595, 0.3223, 0.5506], ["O", 0.7378, 0.8313, 0.7979], ["O", 0.638, 0.614, 0.4107], ["O", 0.4435, 0.9191, 0.0966], ["Zr", 0.1098, 0.5546, 0.149], ["Zr", 0.3301, 0.3516, 0.3495], ["Zr", 0.7612, 0.4255, 0.7052], ["O", 0.6216, 0.3747, 0.5838], ["O", 0.2506, 0.243, 0.2214], ["O", 0.9361, 0.4634, 0.6306], ["O", 0.7309, 0.7129, 0.2135], ["Zr", 0.807, 0.5904, 0.3204], ["O", 0.4917, 0.4021, 0.2385], ["Zr", 0.0578, 0.9984, 0.9934], ["O", 0.4085, 0.5087, 0.4353], ["O", 0.3925, 0.7817, 0.5036], ["O", 0.7816, 0.4684, 0.1797], ["O", 0.4243, 0.8985, 0.8664], ["O", 0.9634, 0.6654, 0.2366], ["Zr", 0.6119, 0.2896, 0.1394], ["Ti", 0.8467, 0.2945, 0.3569], ["O", 0.9207, 0.6618, 0.462], ["O", 0.216, 0.317, 0.4699], ["Zr", 0.5202, 0.2007, 0.6101], ["Zr", 0.4902, 0.3534, 0.8649], ["O", 0.2676, 0.4704, 0.2091], ["O", 0.7063, 0.8935, 0.5605], ["Zr", 0.5793, 0.8191, 0.1891], ["Zr", 0.2839, 0.6277, 0.4841], ["O", 0.1351, 0.5234, 0.5442], ["Zr", 0.4753, 0.0487, 0.9788], ["O", 0.4548, 0.2312, 0.0215], ["O", 0.9451, 0.9488, 0.5657], ["Zr", 0.6356, 0.6715, 0.8078], ["Zr", 0.0378, 0.3861, 0.8569], ["O", 0.3246, 0.4069, 0.9637], ["O", 0.2417, 0.9734, 0.6458], ["O", 0.2341, 0.6297, 0.0405], ["Zr", 0.8065, 0.0439, 0.1585], ["Zr", 0.9089, 0.8977, 0.7451], ["O", 0.7883, 0.4417, 0.421], ["O", 0.111, 0.2215, 0.901], ["Ti", 0.0084, 0.6141, 0.5969], ["O", 0.0948, 0.1115, 0.3726], ["O", 0.1868, 0.6502, 0.3193], ["Zr", 0.5933, 0.4217, 0.4169], ["Ti", 0.0598, 0.7415, 0.3727], ["O", 0.7278, 0.6659, 0.9729], ["Ti", 0.3118, 0.5688, 0.7999], ["Zr", 0.3562, 0.8417, 0.6929], ["Zr", 0.3456, 0.7877, 0.9939], ["O", 0.4634, 0.269, 0.4478], ["O", 0.725, 0.604, 0.6742], ["O", 0.0878, 0.8907, 0.3491], ["O", 0.0551, 0.0044, 0.8086], ["Zr", 0.2416, 0.2468, 0.0374], ["O", 0.1699, 0.8515, 0.0129], ["O", 0.2483, 0.7535, 0.8251], ["Zr", 0.1112, 0.9852, 0.5074], ["O", 0.0968, 0.1314, 0.1104], ["O", 0.8814, 0.2812, 0.7745], ["O", 0.8751, 0.0809, 0.9852], ["O", 0.6598, 0.1251, 0.5346], ["Ti", 0.0746, 0.2091, 0.2593], ["O", 0.5616, 0.4453, 0.0334], ["O", 0.2808, 0.086, 0.9502], ["O", 0.886, 0.2167, 0.491], ["O", 0.1321, 0.752, 0.5296], ["O", 0.5417, 0.7852, 0.688], ["O", 0.4563, 0.6912, 0.1313], ["O", 0.8949, 0.1989, 0.2224], ["Zr", 0.7572, 0.4882, 1.0], ["O", 0.7912, 0.0127, 0.3447], ["O", 0.0121, 0.3564, 0.3425], ["O", 0.0835, 0.4014, 0.0467], ["O", 0.4916, 0.0054, 0.6515], ["O", 0.8771, 0.4806, 0.8693], ["O", 0.9474, 0.9229, 0.1397]]}, "run_times": ["r²SCAN and HSE06 on the channel's crystal in our DFT code (4 atoms): 11 s on 16 vCPUs (Intel Xeon).", "melt, quench and vibrations of the glass with PET-MAD, 6 runs (105 atoms): 2,358 to 2,592 s each on 4 vCPUs (AMD EPYC).", "r²SCAN relaxation of the glass in our DFT code, 6 runs (105 atoms): 241 to 847 s each on 16 vCPUs (AMD EPYC, Intel Xeon).", "levels of the glass in our DFT code, once with HSE06 and twice with dielectric-dependent PBE0, 6 runs (105 atoms): 270 to 961 s each on 16 vCPUs (AMD EPYC, Intel Xeon).", "melt and quench of the insulator on the channel with PET-MAD, 10 runs (282 atoms): 714 to 2,606 s each on 16 vCPUs (AMD EPYC, Intel Xeon).", "r²SCAN relaxation of the stack in our DFT code, 10 runs (372 atoms): 401 to 894 s each on 16 vCPUs (AMD EPYC, Intel Xeon)."]}